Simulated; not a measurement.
{"formula": "Mo2CuGa5", "space_group": "P-4m2", "property": "relaxed structure and formation energy", "method": {"name": "r²SCAN", "program": "dft", "known_error": "On alloys and other crystals with few anions or none in our tests, it missed measured formation enthalpies by 0.05 eV per atom and volumes by 1.5% on average. Its competing phases and elements may have used any of our builds. Put on one zero, their energies agreed within 0.13 meV per atom in nine of ten, but about one magnetic run in fifty ended in another state."}, "notes": ["A learned potential took the relaxation's first steps, and DFT finished it. No distortion of lower symmetry was looked for, except any that an order of spins or orbitals brings, so the crystal may be unstable against one.", "The hull is built from a list of measured and predicted phases of these elements, in the same method. Most of those were relaxed by a learned potential and then loosely by DFT, which in a few left the potential's cell as it was.", "In our tests the cohesive energies of 22 transition metals missed by 0.4 eV per atom on average, and a compound carries its elements' errors in proportion.", "A label such as Ga1 counts that element's sites, in the structure's order.", "The formation energy is relative to bcc Mo, fcc Cu and α-Ga.", "Our list of phases has no other structure of this formula, so none was compared."], "caution": "Some of these results are doubtful; see the notes after them.", "structure": {"cell": {"a": 3.659, "c": 8.648}, "sites": [["Mo", "2g", 0, 0.5, 0.2618], ["Cu", "1a", 0, 0, 0], ["Ga", "1b", 0.5, 0.5, 0], ["Ga", "1c", 0.5, 0.5, 0.5], ["Ga", "1d", 0, 0, 0.5], ["Ga", "2g", 0, 0.5, 0.7808]], "relaxed_in": "r²SCAN", "before_relaxation": {"source": "a calculated one from the Open Quantum Materials Database", "space_group": "P-4m2", "cell": {"a": 3.678, "c": 8.723}, "sites": [["Mo", "2g", 0, 0.5, 0.2624], ["Cu", "1a", 0, 0, 0], ["Ga", "1b", 0.5, 0.5, 0], ["Ga", "1c", 0.5, 0.5, 0.5], ["Ga", "1d", 0, 0, 0.5], ["Ga", "2g", 0, 0.5, 0.7781]]}}, "values": {"formation_energy_eV_per_atom": -0.187, "energy_above_hull_meV_per_atom": 4, "cohesive_energy_eV_per_atom": 3.86, "band_gap_eV": 0.0, "states_at_fermi_level_per_eV_per_atom": 0.12, "unenhanced_sommerfeld_coefficient_mJ_per_K2_per_mol_of_atoms": 0.28, "density_g_per_cm3": 8.67, "volume_Å3_per_atom": 14.47, "magnetic_order": "none", "dimensions_of_bonding": 3, "is_polar": false, "nearest_neighbours_Å": {"Cu–Ga": 2.59, "Ga–Ga": 2.59, "Mo–Ga": 2.61}, "neighbours": {"Mo": "10 Ga (4 at 2.61, 4 at 2.76 and 2 at 2.91 Å) and 2 Cu at 2.91 Å [cuboctahedron]", "Cu": "8 Ga (4 at 2.59 and 4 at 2.63 Å) and 4 Mo at 2.91 Å [cuboctahedron]", "Ga1": "4 Cu at 2.59 Å, 4 Ga at 2.63 Å and 4 Mo at 2.91 Å [cuboctahedron]", "Ga2": "8 Ga (4 at 2.59 and 4 at 3.04 Å) and 4 Mo at 2.76 Å [distorted cuboctahedron]", "Ga3": "8 Ga (4 at 2.59 and 4 at 3.04 Å) and 4 Mo at 2.76 Å [distorted cuboctahedron]", "Ga4": "4 Mo at 2.61 Å, 2 Cu at 2.63 Å and 6 Ga (2 at 2.63 and 4 at 3.04 Å) [cuboctahedron]"}, "shortest_distances_of_other_pairs_Å": {"Mo–Mo": 3.66, "Cu–Cu": 3.66}, "lowest_mixture_of_other_formulas": [{"formula": "Mo2Cu3Ga8", "space_group": "I-43d", "share_of_atoms": 0.542, "formation_energy_eV_per_atom": -0.196, "structure_is_from": "the Materials Project"}, {"formula": "MoGa2", "space_group": "Cmcm", "share_of_atoms": 0.425, "formation_energy_eV_per_atom": -0.184, "structure_is_from": "Alexandria"}, {"formula": "Mo3Ga", "space_group": "Pm-3n", "share_of_atoms": 0.033, "formation_energy_eV_per_atom": -0.187, "structure_is_from": "the Materials Project"}], "energy_above_that_mixture_meV_per_atom": 4}, "notes_on_the_results": {"notes": ["The states at the Fermi level are averaged over about 0.1 eV. Its bands overlap so little that this average may be what gives it most of them, so they and the Sommerfeld coefficient are only rough.", "The relaxed crystal is itself among the listed phases, one from OQMD.", "No lower state came from starting with parallel spins.", "It has no gap, as the valence and conduction bands overlap, by at least 0.05 eV.", "Its bands, in r²SCAN, touch or overlap only slightly, and that functional can close a real gap."]}, "run_times": {"relaxation_and_ground_state": ["The learned potential PET-MAD, first guess at the structure, which DFT may not use (8 atoms): 15 s on 4 vCPUs (AMD EPYC).", "r²SCAN single point, 5 runs (8 atoms): from 10 s (294 k-points, light settings) to 17 s (768 k-points) on 4 vCPUs (AMD EPYC), summing to 68 s.", "r²SCAN relaxation (8 atoms, 294 k-points, 6 steps): 17 s on 4 vCPUs (AMD EPYC).", "r²SCAN single point with band energies, 3 runs (8 atoms, 384 k-points): from 13 s (bands at 11 k-points) to 26 s (bands at 186 k-points) on 4 vCPUs (AMD EPYC), summing to 53 s.", "r²SCAN single point with band energies (8 atoms, 384 k-points, bands at 545 k-points): 12 s on 16 vCPUs (AMD EPYC).", "Together these used 13 vCPU-minutes."]}}